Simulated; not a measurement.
{"formula": "GaCr3VSe8", "space_group": "R3m", "property": "lattice thermal conductivity", "of": {"temperature_K": 300}, "method": {"name": "harmonic phonons by finite displacements in r²SCAN", "program": "Our DFT code for the forces and phonopy 4.13 for the interpolation, with our own scripts for the force constants and sums", "known_error": "In our tests of r²SCAN, 11 of 136 crystals with a measured structure had an imaginary mode, and in 7 crystals whose lowest mode was at 20i to 73i cm⁻¹, VASP's lay within 9 cm⁻¹ of it."}, "notes": ["The electrons are smeared by 0.15 eV, which weakens any anomaly that comes from the Fermi surface.", "The k-points can move a metal's low modes far: in our tests a denser mesh raised one by half in one metal, and made a large imaginary one real in another.", "Wavevectors q are in the reciprocal axes of the conventional cell.", "The remaining notes are on the crystal's structure and ground state.", "Without a U, r²SCAN can turn an insulating sulfide or selenide with moments into a metal, as r²SCAN did GaV₄S₈ in our tests, though most such metals had no gap in HSE06 either.", "r²SCAN can give a metal moments that are too large, or that the real one lacks, and can choose the wrong order."], "caution": "Some of these results are doubtful; see the notes after them.", "values": {"conductivity_W_per_m_K": null}, "structure": {"cell": {"a": 7.368, "c": 17.871}, "sites": [["Ga", "3a", 0, 0, 0], ["Cr", "9b", 0.1573, 0.8427, 0.4585], ["V", "3a", 0, 0, 0.6046], ["Se", "3a", 0, 0, 0.3775], ["Se", "3a", 0, 0, 0.8647], ["Se", "9b", 0.1518, 0.8482, 0.708], ["Se", "9b", 0.1684, 0.8316, 0.2035]], "relaxed_in": "r²SCAN", "starting_structure": "a calculated one from the Materials Project"}, "ground_state": {"method": "r²SCAN", "program": "our DFT code", "energy_above_hull_meV_per_atom": 10, "magnetic_order": "ferromagnetic"}, "notes_on_the_results": {"notes": ["No conductivity was calculated, since the Boltzmann equation needs every phonon to be real.", "The imaginary modes weren't calculated again with more k-points, although too few can make one where the bands are steep.", "There are imaginary modes at 4 of the 4 wavevectors that were calculated. The lowest calculated mode is 239i cm⁻¹ at q = (1/2, 0, 1/2). It has 74% of its kinetic energy on V and 20% on Se, and moves the atoms mostly perpendicular to c. V moves furthest. So in r²SCAN the crystal would distort at 0 K, but that functional can invent such a mode in a magnetic metal. In our test it gave a stable ferromagnet (hcp Co) a mode of about 250i cm⁻¹ in two codes, where PBEsol has a real one at 266 cm⁻¹.", "The remaining notes are on the crystal's structure and ground state.", "The gap depends on the magnetic order: on the k-points of the final runs in r²SCAN, an order with opposed spins at +12.8 meV per Cr or V atom has a gap of about 0.4 eV, where the given order has none.", "The V ions lie on a symmetry axis and, by a rough count from the net moment, may have their d level partly filled, and no run started from a Jahn–Teller distortion that alternates from ion to ion. So r²SCAN could have missed a gap that needs such a distortion, or an order of the orbitals or charges."]}, "run_times": {"this_property": ["Our DFT code, r²SCAN single point, 77 runs (spin-polarised): from 26 s (13 atoms, 6×6×6 k-mesh) to 5.3 min (26 atoms, 108 k-points) on 16 vCPUs, summing to 4.1 h.", "phonopy, phonon spectrum and thermal properties from given force constants (13 atoms): 2 s on 4 vCPUs (Intel Xeon).", "phonopy, phonon density of states from given force constants (13 atoms): 2 s on 4 vCPUs (Intel Xeon).", "Together these used 66 vCPU-hours."]}}